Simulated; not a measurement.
{"formula": "Ti2Nb3B6", "space_group": "Cmmm", "property": "electric field gradients and quadrupole couplings", "method": {"name": "r²SCAN", "program": "dft", "known_error": "In our tests on 74 crystals, 83 quadrupole couplings of various elements lay typically 10% from the measured ones, and within 25% four times in five, though small ones can be far off."}, "notes": ["The gradients are for atoms at rest. Vzz is the tensor's principal value of largest size. A coupling is the size of eQVzz/h, for the isotope's tabulated quadrupole moment Q (Stone, IAEA, INDC(NDS)-0833, 2021). A site's number counts its element's sites in the structure's order."], "caution": "Some of these results are doubtful; see the notes after them.", "structure": {"cell": {"a": 3.1, "b": 22.607, "c": 3.285}, "sites": [["Ti", "4i", 0, 0.3864, 0], ["Nb", "2a", 0, 0, 0], ["Nb", "4j", 0, 0.1932, 0.5], ["B", "4i", 0, 0.2721, 0], ["B", "4j", 0, 0.0819, 0.5], ["B", "4j", 0, 0.4597, 0.5]], "relaxed_in": "r²SCAN", "starting_structure": "a calculated one from the Open Quantum Materials Database"}, "values": {"sites": {"Ti": {"Vzz_1e21_V_per_m2": -1.05, "asymmetry": 0.73, "isotope": "49Ti", "quadrupole_coupling_size_MHz": 6.26, "highest_NQR_line_MHz": 1.27}, "Nb1": {"Vzz_1e21_V_per_m2": 5.76, "asymmetry": 0.67, "isotope": "93Nb", "quadrupole_coupling_size_MHz": 44.6, "highest_NQR_line_MHz": 7.16}, "Nb2": {"Vzz_1e21_V_per_m2": 3.31, "asymmetry": 0.83, "isotope": "93Nb", "quadrupole_coupling_size_MHz": 25.6, "highest_NQR_line_MHz": 4.02}, "B1": {"Vzz_1e21_V_per_m2": -0.25, "asymmetry": 0.32, "Vzz_axis": "along c", "isotope": "11B", "quadrupole_coupling_size_MHz": 0.245, "highest_NQR_line_MHz": 0.124}, "B2": {"Vzz_1e21_V_per_m2": 0.02}, "B3": {"Vzz_1e21_V_per_m2": -0.05, "asymmetry": 0.85, "Vzz_axis": "along b (towards a neighbouring B)", "isotope": "11B", "quadrupole_coupling_size_MHz": 0.051, "highest_NQR_line_MHz": 0.028}}}, "ground_state": {"method": "r²SCAN", "program": "dft", "energy_above_hull_meV_per_atom": 19, "magnetic_order": "none"}, "notes_on_the_results": {"notes": ["By Löwdin's projections, B1's p orbital along the axis of Vzz holds 0.92 electrons, and the two across it 0.86 each on average; B2's p orbital along the axis of Vzz holds 0.84 electrons, and the two across it 0.93 each on average; B3's p orbital along the axis of Vzz holds 0.85 electrons, and the two across it 0.88 each on average. These counts move charge from anions to cations, so they compare only between sites with like neighbours, and to about 0.03 electron. In our tests an imbalance of under 0.2 electron followed the gradient poorly.", "At Ti, Nb1 and Nb2, a coarser mesh of k-points may change the gradient by up to a quarter, or by 0.04 × 10²¹ V/m² where it is small.", "At B2 the asymmetry comes out as 0.29, with Vzz along a, and 11B's coupling and highest NQR line as 0.018 and 0.009 MHz. Only Vzz is given as a value, and it shows only that the gradient is near zero, since in a metal so small a one may be mostly the k-mesh's noise.", "Where the asymmetry is near 1, Vzz's sign and axis say little."]}, "run_times": {"this_property": ["r²SCAN single point with electric field gradients, 2 runs (11 atoms): 6 s (960 k-points) and 11 s (1,600 k-points) on 16 vCPUs (AMD EPYC).", "r²SCAN single point (11 atoms, 960 k-points): 11 s on 16 vCPUs (AMD EPYC).", "Together these used 7.5 vCPU-minutes."]}}